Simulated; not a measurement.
{"formula": "PbMn2Br6", "space_group": "C2/m", "property": "band gap", "method": {"name": "HSE06, without phonons or spin–orbit coupling, but for the values that name the coupling", "program": "dft", "known_error": "In our tests on 44 magnetic insulators of 3d metals, HSE06 missed the measured gap, mostly an edge of absorption, by 0.7 eV on average, and was usually too wide."}, "notes": ["Whether the gap is direct is judged in the zone of the magnetic cell, which is twice as large as the crystal's primitive cell and folds its bands.", "Excitations within a partly filled d shell can absorb light far below this gap.", "That is with the moments along c, and is only an estimate, since a magnet's band edges may be other states in the two methods.", "The remaining notes are on the crystal's structure and ground state.", "r²SCAN+U+rVV10 can choose the wrong magnetic order, or give one to a crystal that really has none."], "values": {"band_gap_eV": 3.72, "gap_type": "indirect", "least_direct_gap_eV": 4.13, "band_gap_with_spin_orbit_eV": 3.32, "sizes_of_the_largest_moments_within_atomic_spheres_μB": {"Mn": 4.57}}, "structure": {"cell": {"a": 16.864, "b": 3.991, "c": 8.116, "beta": 99.77}, "sites": [["Pb", "2a", 0, 0, 0], ["Mn", "4i", 0.3292, 0, 0.6557], ["Br", "4i", 0.1681, 0, 0.5731], ["Br", "4i", 0.1797, 0, 0.119], ["Br", "4i", 0.491, 0, 0.7213]], "relaxed_in": "r²SCAN+U+rVV10 (U = 1.7 eV on Mn)", "starting_structure": "a calculated one from the Alexandria database"}, "ground_state": {"method": "r²SCAN+U+rVV10", "program": "dft", "energy_above_hull_meV_per_atom": 31, "band_gap_eV": 3.26, "band_gap_with_spin_orbit_eV": 2.86, "magnetic_order": "antiferromagnetic"}, "notes_on_the_results": {"notes": ["The gap with spin–orbit coupling is HSE06's, less the 0.40 eV that the coupling takes from the gap in r²SCAN+U+rVV10 on this structure."]}, "run_times": {"this_property": ["HSE06 single point with band energies (18 atoms, 15 k-points, bands at 11 k-points, spin-polarised): 95 s on 16 vCPUs (Intel Xeon).", "PBEsol+U single point (18 atoms, 6 k-points, spin-polarised): 15 s on 4 vCPUs (Intel Xeon).", "HSE06 single point (18 atoms, 15 k-points, spin-polarised): 51 s on 16 vCPUs (Intel Xeon).", "Together these used 40 vCPU-minutes."]}}